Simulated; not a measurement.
{"formula": "Sr3B2S6", "space_group": "C2/c", "property": "doping limits", "method": {"name": "r²SCAN supercells of the charged native defects, at one k-point, corrected for their size, and set against HSE06's band edges", "program": "VASP 6.6.1, with our DFT code for the band edges and the permittivity, and pydefect 0.10.1 for the correction", "known_error": "Where two crystals' limits differed by 0.75 eV or more, the one with the lower value had reached the higher measured carrier density in 26 of 26 p-type pairs, mostly against three oxides, and 36 of 47 n-type ones, and in wide gaps the limits can be too hopeful by 0.7 eV or more."}, "notes": ["The limits are from vacancies of Sr, B and S; the vacancy of a whole BS₃ ion; interstitial Sr, B and S; the antisites S on Sr, S on B, Sr on S and B on S. Net charges are in brackets, with any spin. With its electrons paired, each is taken at its usual charges, or, if it has none, at growing charges of both signs, up to one that is too great for it, and beyond 4 only as far as its ions' full charges lead. Unpaired electrons are tried where one of those states has a level for them. A listed state needn't be the defect's stable one anywhere in the gap, and at a high charge may include carriers that the host traps beside it. No molecular ion was calculated as an interstitial. The supercell has 66 atoms, and its images lie 10.2 Å apart. There, at one mean-value k-point, away from Γ, VASP relaxed 112 defect structures with PBEsol, and then, with r²SCAN, each defect's best at each charge that it held. A relaxation stops, often at its first step in the second functional, once it is predicted to gain under 4 meV more in the first or 8 meV in the second, and that gain is counted. One that runs out of steps may have up to 50 meV left. The size correction (after Kumagai and Oba) uses a static permittivity of 8.8 to 9.2 by axis.", "A limit is the Fermi level at which the first of these native defects costs nothing, and says nothing of whether a dopant dissolves or is shallow.", "The remaining notes are on the crystal's structure and ground state.", "The gap in r²SCAN is typically 20 to 30% too narrow, by our tests."], "caution": "Some of these results are doubtful; see the notes after them.", "values": {"host_band_gap_eV": 3.3, "p_type_limit_above_valence_band_eV": -0.24, "n_type_limit_below_conduction_band_eV": 1.12, "growth_for_these_limits": "the best for each doping", "are_only_lower_bounds": true}, "structure": {"cell": {"a": 10.241, "b": 6.646, "c": 15.512, "beta": 102.3}, "sites": [["Sr", "4e", 0, 0.0192, 0.25], ["Sr", "8f", 0.1628, 0.4862, 0.5868], ["B", "8f", 0.1386, 0.3967, 0.8649], ["S", "8f", 0.0744, 0.2027, 0.9294], ["S", "8f", 0.111, 0.3416, 0.3923], ["S", "8f", 0.2218, 0.3069, 0.7801]], "relaxed_in": "r²SCAN", "starting_structure": "a measured one from the Crystallography Open Database"}, "ground_state": {"method": "r²SCAN", "program": "our DFT code", "energy_above_hull_meV_per_atom": 0, "magnetic_order": "none"}, "notes_on_the_results": {"notes": ["Aligned by the mean electrostatic potential, HSE06's valence-band top lies 0.43 eV below r²SCAN's, and its conduction-band bottom 0.20 eV above r²SCAN's, whose gap is 2.67 eV with the supercell's settings. The chemical potentials are bounded by the crystal's competing phases, calculated in our DFT code with r²SCAN at 0 K. Any lower form of its own formula is ignored.", "p-type limit: −0.24 eV, counted from the valence-band top into the gap, and so inside the band. Only with the Fermi level there would the S vacancy (2+) and S on B (+) cost nothing. In a gap this wide, the error in that edge leaves it open whether p-type doping is hindered. This is in the growth that favours p-type doping most, with chemical potentials, counted from the elements at 0 K, of −5.00 eV for Sr, −1.30 eV for B and −0.03 eV for S, in equilibrium with solid SrB₂S₄ from the Materials Project.", "In that growth, with the Fermi level at the valence-band top, the formation energies, in the order in which the donors would pin it, are 0.48 eV for the S vacancy (2+), 0.24 eV for S on B (+), 1.48 eV for interstitial B (3+), 1.69 eV for the BS₃ vacancy (3+), 1.27 eV for interstitial Sr (2+), 1.44 eV for S on Sr (2+), 2.97 eV for Sr on S (4+), 1.87 eV for interstitial B (2+, spin 1/2), 2.99 eV for B on S (3+), 3.61 eV for Sr on S (3+, spin 1/2), 1.51 eV for S on Sr (+, spin 1/2), 3.74 eV for B on S (2+, spin 1/2), 2.08 eV for the S vacancy (+, spin 1/2), 4.50 eV for Sr on S (2+), 3.32 eV for interstitial Sr (+, spin 1/2), 4.18 eV for B on S (+) and 6.62 eV for Sr on S (+, spin 1/2). Around the S vacancy (2+), its nearest B (at first 1.84 Å away) moves about 0.6 Å outwards.", "n-type limit: 1.12 eV, counted from the conduction-band bottom into the gap. With the Fermi level there, the Sr vacancy (2−) costs nothing. This is in the growth that favours n-type doping most, with chemical potentials, counted from the elements at 0 K, of −4.09 eV for Sr, −0.22 eV for B and −0.84 eV for S, in equilibrium with solid SrS from the Materials Project and solid B₆S from our own calculations. The limit depends on how stable solid B₆S really is, for which only a predicted structure was used.", "In that growth, with the Fermi level at the conduction-band bottom, the formation energies, in the order in which the acceptors would pin it, are −2.24 eV for the Sr vacancy (2−), −1.28 eV for interstitial S (2−), −1.05 eV for S on Sr (3−, spin 1/2), −0.67 eV for the B vacancy (3−), −0.63 eV for S on Sr (4−), 0.02 eV for S on Sr (2−), 0.17 eV for the B vacancy (2−, spin 1/2), 0.13 eV for the Sr vacancy (−, spin 1/2), 0.68 eV for interstitial S (−, spin 1/2), 3.16 eV for the S vacancy (2−), 1.61 eV for S on Sr (−, spin 1/2), 4.94 eV for B on S (3−), 7.40 eV for Sr on S (4−), 3.83 eV for B on S (2−, spin 1/2), 6.86 eV for Sr on S (3−, spin 1/2), 3.02 eV for the S vacancy (−, spin 1/2), 7.64 eV for Sr on S (2−), 3.87 eV for B on S (−) and 7.65 eV for Sr on S (−, spin 1/2). Where a defect costs more at a greater charge, by these energies it never takes that charge with the Fermi level in the gap. Around the Sr vacancy (2−), its 8 nearest S (at first 3.10 to 3.20 Å away) move about 0.1 Å outwards, and its 2 nearest B (at first 3.43 Å away) move about 0.1 Å outwards.", "HSE06 often falls short in a gap this wide. DD-RSH-CAM, a hybrid whose exact exchange follows the crystal's screening in r²SCAN, puts the band edges 4.2 eV apart, by our DFT code and without spin–orbit coupling. With its edges in place of HSE06's, the same defects would give a p-type limit of 0.25 eV and an n-type limit of 1.56 eV. In our tests on four oxides and nitrides, published n-type limits lay within about 0.2 eV of DD-RSH-CAM's, and three p-type ones between the two hybrids'.", "S on Sr (4+), S on Sr (3+), S on B (3+), S on B (2+), B on S (5+) and B on S (4+) are left out, since each doesn't hold that charge here, and takes electrons from the valence band or from distant atoms. Whether a defect holds a charge was tested only in PBEsol or r²SCAN, so a state that is left out might be held with the Fermi level between r²SCAN's band edge and HSE06's. The p-type limit lies beyond r²SCAN's own band edge, so such a state could pin the Fermi level sooner. A hole or an electron in a wide orbital that is made of a band's own states is taken to move with that band's edge from r²SCAN to HSE06. The formation energies above include that change, which is 0.20 eV for Sr on S (−, spin 1/2) and 0.39 eV for B on S (3−).", "A self-trapped hole in the perfect crystal, which isn't counted here, costs nothing with the Fermi level 0.27 eV above the valence-band top, so by this method it pins the Fermi level there first.", "A separate study of the B vacancy found a state at a charge of +1 that isn't counted here. In the same growth it would put the p-type limit at 0.05 eV, so the one that is given may be too hopeful."]}, "run_times": {"this_property": ["Our DFT code, r²SCAN single point (22 atoms, 24 k-points): 12 s on 4 vCPUs (AMD EPYC).", "Our DFT code, HSE06 single point with band energies (22 atoms, 30 k-points, bands at 4 k-points): 2.3 min on 32 vCPUs (AMD EPYC).", "Our DFT code, r²SCAN single point with band energies (22 atoms, 36 k-points, bands at 4 k-points): 18 s on 4 vCPUs (AMD EPYC).", "Our DFT code, r²SCAN DFPT Γ-point phonons, permittivity and Born charges with their ground state (22 atoms, 32 k-points, further k-points of its own for the field's response): 81 s on 16 vCPUs (AMD EPYC).", "pydefect, finite-size charge corrections, 150 runs: 2 to 3 s each on 4 vCPUs (AMD EPYC), summing to 5.7 min.", "Our DFT code, r²SCAN DFPT permittivity and Born charges with their ground state (22 atoms, 32 k-points, further k-points of its own for the field's response): 33 s on 16 vCPUs (AMD EPYC).", "Our DFT code, RPA@r²SCAN dielectric matrix at one q-point with its ground state (22 atoms, 3 k-points, 2,151 empty bands, 100 eV screening cutoff): 1.9 min on 16 vCPUs (AMD EPYC).", "Our DFT code, DD-RSH-CAM single point (22 atoms, 30 k-points): 1.9 min on 32 vCPUs (AMD EPYC).", "Our DFT code, DD-RSH-CAM's screened stand-in single point with band energies (22 atoms, 30 k-points, bands at 4 k-points): 3.0 min on 32 vCPUs (AMD EPYC).", "Its runs, timed or not, include those on the perfect crystal, and any on an element, but not those behind its hull of competing phases."]}}